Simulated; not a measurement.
{"formula": "SrRh2SnBi", "space_group": "P4/nmm", "property": "optical response and colour of a metal", "method": {"name": "r²SCAN", "program": "dft", "known_error": "In our tests on 21 metals, its reflectance near 633 nm missed the measured one by 4 percentage points in the median, but by 19 to 28 in copper, TiN and AuAl₂, and in an earlier test by 38 in VN."}, "notes": ["The spectrum is that of independent particles, without local fields or spin–orbit coupling. The free electrons' damping isn't calculated, but taken as 0.1 eV. The transitions between bands are smeared by 0.1 eV, and their lifetimes, which would smooth peaks and dips, are left out.", "A reflectance is a flat surface's at normal incidence, and the colour is that of its mirror reflection in daylight. They and ε are means over polarisations. The film is free-standing and has that mean ε, and the sunlight is AM1.5G. The sphere is far smaller than the wavelength, and a value for a range is a mean over photon energy.", "The lowest plasmon is taken as the first energy at which ε₁ rises through zero with an ε₂ under 2, or under 5 if that zero is sharp. The strongest peak of energy loss can lie far higher. Over 8 eV ε₁ often grazes zero, so the plasmon can be many eV wide, and another zero could have counted. Its energy hasn't been tested against measurement."], "values": {"unscreened_plasma_energy_of_free_electrons_eV": 3.82, "least_unscreened_plasma_energy_over_polarisations_eV": 2.92, "polarisation_of_plasmon_and_onset": "across c", "lowest_plasmon_eV": 11.45, "interband_onset_eV": null, "reflectance_percent": {"450 nm": 46, "550 nm": 51, "633 nm": 52, "650 nm": 52}, "permittivity_at_633_nm": {"ε1": -3.1, "ε2": 12}, "interband_ε2": {"0.5 eV": 65, "0.75 eV": 41, "1 eV": 34, "1.25 eV": 22, "1.5 eV": 14, "2 eV": 12, "3 eV": 5.4, "5 eV": 6.3}, "plasmonic_quality_−ε1/ε2_at_633_nm": 0.25, "colour_CIELAB": {"L*": 77, "a*": -1, "b*": 7, "C*": 7}, "sunlight_absorbed_by_an_opaque_piece_percent": 41, "daylight_through_a_10_nm_film_percent": 38, "width_of_hyperbolic_range_eV": 0.0, "absorption_of_a_small_sphere_in_water_um2_per_um3": {"400 to 700 nm": 30, "700 to 1350 nm": 6.8}, "mean_interband_ε2_from_800_to_2500_nm": 32}, "structure": {"origin_choice": 2, "cell": {"a": 4.523, "c": 11.211}, "sites": [["Sr", "2c", 0.25, 0.25, 0.2539], ["Rh", "2a", 0.75, 0.25, 0], ["Rh", "2c", 0.25, 0.25, 0.6251], ["Sn", "2b", 0.75, 0.25, 0.5], ["Bi", "2c", 0.25, 0.25, 0.8668]], "relaxed_in": "r²SCAN", "starting_structure": "a calculated one from the Open Quantum Materials Database"}, "ground_state": {"method": "r²SCAN", "program": "dft", "energy_above_hull_meV_per_atom": 56, "magnetic_order": "none"}, "notes_on_the_results": {"notes": ["The free electrons' plasma energy is 3.82 eV (4.2 across c and 2.9 along c). The plasmon is given for light polarised across c, where the crystal conducts best. That polarisation's ε₁ first rises through zero at 3.08 eV, but with an ε₂ of 6.3 that is too damped to count as a plasmon. The lowest zero that is sharp, or has little loss, is the plasmon at 11.45 eV.", "Up to 8 eV, the mean ε₂ of the transitions between bands has local peaks of 7.1 at 5.3 eV and 7.2 at 7.1 eV. For light polarised across c, the ε₂ of the transitions between bands is already over 1 at 0.3 eV, the lowest energy that is looked at, so no onset is given. A clear window, in which it stays under 1 just above the plasmon, is looked for only where the plasmon lies under 5 eV.", "Between 0.5 and 5 eV, a small sphere of it in water absorbs with its most prominent peak at 2.84 eV, where its cross-section for each volume is 45 μm² per μm³ and ε is −0.81 + 4.0i for the polarisation that absorbs most. The sphere's plasmon needs ε₁ near −3.5 and a small ε₂.", "From 2.92 eV to 3.08 eV, ε₁ is negative for one polarisation and positive for another, and that is the widest of several such stretches. But to count as hyperbolic it has to be larger in size than ε₂ in both, and no such range is 0.05 eV wide. Within that stretch it comes nearest at 2.97 eV, where ε is −0.97 + 6.3i across c and 0.65 + 3.8i along c."]}, "run_times": {"this_property": ["r²SCAN single point with independent-particle optics (10 atoms, 256 k-points, 128-point k-mesh for the optics, 171 bands, k·p interpolation between the k-points): 2.1 min on 4 vCPUs (AMD EPYC)."]}}